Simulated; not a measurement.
{"fragment": "SiHI2", "formula": "SiHI2", "face": "IrSi(011)", "about": "Part of a network of reactions for the thermal atomic layer deposition of IrSi on itself. The slab was cut from the crystal at rev-vdW-DF2's lattice (a = 5.556, b = 3.295, c = 6.265 Å), and is 7.4 Å thick, with its lowest 50% of atoms held and Si outermost. In rev-vdW-DF2 it had the lowest surface energy, by only 1 to 3%, of 38 endings of 9 low-index faces that aren't polar, each in its smallest cell, at chemical potentials midway between those of the film's equilibria with its two neighbouring solids. In rev-vdW-DF2's tests of this slab with Cl, CO and an adatom, a finer k-mesh than the energies' moved an energy of adsorption by up to 0.03 eV (1.6%), and more held layers by 0.07 eV (4.1%), where the percentages are of those energies' mean size.", "method": "Plane-wave PAW DFT. rev-vdW-DF2 made the structures and vibrations, from starts that learned potentials proposed, and r²SCAN+rVV10, optB88-vdW and RPBE are single points on those structures. optB88-vdW is close kin to rev-vdW-DF2, so their agreement shows little, and RPBE has no dispersion, so it binds large fragments too weakly. A star marks what is adsorbed. Each fragment is alone in its cell on a clean face, where a film that grows is crowded and rough. Energies are electronic, with no zero-point energy unless they say so. The slab is Ir48Si48, with its lowest 48 atoms held, in a cell of 1.57 nm² by 22.5 Å, with a dipole correction. Its k-mesh is 2×2 shifted for structures and 2×2 shifted for energies, which are extrapolated from a Gaussian smearing of 0.2 eV. Each energy had a search for lower electronic states. rev-vdW-DF2's also tested for a magnet, and the other methods have spin only where it found one. Free molecules and solids were relaxed in rev-vdW-DF2 too, in cells and meshes of their own, and each method has one cutoff for them and the slab. Atoms count as bonded within 1.22 times the sum of their covalent radii plus 0.1 Å, and hollows of different stacking aren't told apart. Wavenumbers are with the slab held still, so by the reduced mass the stretch of a bond to one of its atoms is too low, by up to about half where that atom is much the lighter.", "search": "The learned potential PET-MAD relaxed 112 starts, which were made by docking it at random sites. It then tried 64 changes to the lowest. Another learned potential relaxed 144 more starts. DFT relaxed 5 of the proposed structures.", "known_errors": ["Against 9 binding energies of H, O and small molecules on Ru, Rh and Ir, derived from measurements, the mean absolute error was 0.33 eV (29% of the mean size) in rev-vdW-DF2, 0.49 (43%) in r²SCAN+rVV10, 0.33 (29%) in optB88-vdW and 0.29 (25%) in RPBE. In rev-vdW-DF2, all of them were too strong. RPBE's error is mostly that of NH₃ and two alkanes, which it binds too weakly or not at all. In rev-vdW-DF2, 7 differences between them of over 0.2 eV (0.61 on average) were 25% off, and 100% had the right sign. So rev-vdW-DF2 missed our pass mark (0.2 eV and 25%, with differences under 50% off and 85% right in sign). Trends between faces are barely tested. No measured case had a halogen, a precursor or a large ligand, or was on Mo or a compound.", "A random 75 early fragments were searched again, about three times as hard and from another seed. In rev-vdW-DF2 that found a state over 0.1 eV lower (3% of a mean formation energy) in 6 of them, by at most 0.8 eV. The larger ones among them had had about 50 to 65 starts on PET-MAD, where later ones have 112."], "first_starts_that_became_something_else_on_PET-MAD": {"SiHI* + I*": 33, "SiI2* + H*": 7, "SiI* + H* + I*": 4, "H* + 2 I* + Si*": 2}, "formation_energy_eV": {"reaction": "2 HI(g) + SiH4(g) → SiHI2* + 2.5 H2(g)", "rev-vdW-DF2": -3.46, "r²SCAN+rVV10": -3.78, "optB88-vdW": -3.38, "RPBE": -2.31, "range": "1.47 eV, 45% of their mean size (0.40 eV without RPBE)", "signs": "agree"}, "in_rev-vdW-DF2": {"bonded": "Si to 2 Ir; H to 1 Ir; I to 1 Si", "bonds_to_the_slab_Å": {"Si2–Ir(s)": [2.3, 2.44], "H3–Ir(s)": [1.8], "I4–Si(s)": [2.77]}, "own_bonds_Å": {"I1–Si2": 2.48, "Si2–H3": 1.69, "Si2–I4": 2.65}, "bader_charge_e": 0.37, "bader_charges_e": {"I1": -0.44, "Si2": 1.56, "H3": -0.4, "I4": -0.34}, "work_function_eV": {"clean": 4.95, "with_it": 4.75}, "d_band_centre_of_the_bonded_atoms_when_clean_eV": -2.11, "largest_move_of_a_slab_atom_Å": 0.29, "wavenumbers_cm-1": "28 29 37 66 85 108 265 281 419 504 905 1458", "poses_and_their_eV_above_it_on_the_structures_mesh": [["Si to 2 Ir; H to 1 Ir; I to 1 Si", 0.0], ["I to 1 Si (×2); Si to 1 Ir", 0.27]], "structure_Å": "I1 0.00 0.00 2.97; Si2 -1.20 -1.45 1.35; H3 -0.41 -2.94 1.41; I4 -3.29 -2.29 2.74; Ir(s) -1.98 -0.79 -0.72; Ir(s) 0.06 -2.71 -0.31; Si(s) -3.97 -1.99 0.07"}, "doubts": ["Some of these results are doubtful; see the notes after them."], "notes_on_the_results": {"doubts": ["In DFT 2 of its 5 starts didn't stay whole, and the lowest of those became SiHI* + I*, so this minimum may be a high and short-lived one, whose energy is no guide to how strongly the face binds it."]}, "run_times": ["a search for a fragment's poses with the learned potential PET-MAD (100 atoms): 560 s on 16 vCPUs (Intel Xeon).", "relaxations with a learned potential, and not DFT (100 atoms): 27 s on one shared H100.", "rev-vdW-DF2 relaxation of a slab, 6 runs (96 to 100 atoms): 55 to 274 s each on 16 vCPUs (AMD EPYC, Intel Xeon).", "rev-vdW-DF2 single point on a slab, with a search for lower electronic states, 3 runs (96 to 100 atoms): 24 to 488 s each on 16 vCPUs (AMD EPYC, Intel Xeon).", "r²SCAN+rVV10 single point on a slab, with a search for lower electronic states, 2 runs (96 to 100 atoms): 126 to 141 s each on 16 vCPUs (AMD EPYC).", "optB88-vdW single point on a slab, with a search for lower electronic states, 2 runs (96 to 100 atoms): 24 to 84 s each on 16 vCPUs (AMD EPYC).", "RPBE single point on a slab, with a search for lower electronic states, 2 runs (96 to 100 atoms): 22 to 47 s each on 16 vCPUs (AMD EPYC).", "rev-vdW-DF2 force constants of an adsorbate by finite differences in the DFT code (100 atoms): 467 s on 16 vCPUs (AMD EPYC)."]}